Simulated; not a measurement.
{"reaction": "MgCp(OtBu) → MgCp + OtBu", "what": "Loss of OtBu from (tert-butoxo)(cyclopentadienyl)magnesium as a radical, in the gas", "ligands": {"Cp": "cyclopentadienyl", "OtBu": "tert-butoxo"}, "about": "Each species is calculated as one uncharged molecule in vacuum, in its lowest form found, whatever its form in a real solid, liquid or vapour. Molecules are chosen to fill series, and some have never been made.", "series": ["Loss of X from MgCpX as a radical, in the gas", "Loss of OtBu from Mg(OtBu)Z as a radical, in the gas"], "method": {"program": "The DFT code, in Gaussian basis sets, with all electrons and scalar relativity (X2C).", "structures": "Shapes, conformers and spins were searched with the learned potential OrbMol-v2. The lowest few of each spin were then relaxed in PBE0-D3(BJ), which also gave the harmonic vibrations. That used x2c-TZVPPall on C and H, and the energies' basis on other atoms.", "energies": "Single points on those structures, each with a search for lower electronic states, in x2c-TZVPPall (quadruple zeta from K on) with added diffuse functions, and with no counterpoise correction. Open shells are unrestricted, and so is a singlet where that lowers it. Each species has the spin that is lowest in ωB97M-V, which is the main method. ωB97M(2) is a double hybrid.", "CCSD(T)": "On restricted Hartree–Fock orbitals, in x2c-TZVPPall, plus MP2's change on going to x2c-QZVPPall with added diffuse functions. Hf to Hg instead have cc-pwCVTZ-PP and cc-pwCVQZ-PP, with core potentials. The valence is correlated, with any shells just under it, and the rest is frozen. It isn't extrapolated to a complete basis.", "thermal_terms": "An ideal gas at 1 bar, of rigid rotors with PBE0-D3(BJ)'s unscaled harmonic vibrations. The entropy of modes under about 100 cm⁻¹ is damped by Grimme's formula. Only one conformer counts, so entropies and free energies of floppy molecules are rough. All the methods share these terms, and the spin–orbit shift.", "charges_and_bond_orders": "Intrinsic charges and spin populations come from the DFT code's own form of intrinsic atomic orbitals, and bond orders are Wiberg–Mayer indices in similar orbitals.", "spin_orbit_coupling": "Only degenerate radicals' first-order lowering is counted, from their PBE0 orbitals, or for a free atom from the DFT code's built-in PBE atom."}, "check_against_measurements": "This reaction counts as unchecked, as the check had too few cases like it. On 36 measured main-group bond enthalpies (nearly all to H, halogens or alkyls, and none of them to Ga or In), ωB97M-V is off by a mean of 10 kJ/mol (3.1%), and passes the marks that were set beforehand.", "check_of_the_search": "Of 139 random reactions that were searched again, with 2.5 times the effort and other random starts, 0 of 263 species and 2 of 32 saddles came out over 4 kJ/mol lower. The largest fall in a barrier was 41 kJ/mol (13%). The reaction enthalpies moved by a mean of 0.1 kJ/mol (0.04%). That leaves out 1 whose repeat hadn't ended.", "products_less_reactants": {"enthalpy_at_298_K_kJ_per_mol": {"ωB97M-V": 407.4, "PBE0-D3(BJ)": 377.0, "r²SCAN-D4": 377.9, "ωB97M(2)": 393.7, "CCSD(T)": 412.9}, "agreement": "The 5 values agree on its sign. They span 36 kJ/mol, or 9% of ωB97M-V's.", "its_parts_kJ_per_mol": {"ωB97M-V electronic energy": 416.4, "spin–orbit shift": -0.8, "PBE0-D3(BJ) zero-point energy": -7.9, "heating to 298 K": -0.4}, "PBE0-D3(BJ)_entropy_at_298_K_J_per_mol_K": 149, "ωB97M-V_Gibbs_energy_at_1_bar_kJ_per_mol": {"298 K": 363, "500 K": 329, "700 K": 296}, "D3(BJ)_dispersion's_part_of_PBE0's_value_kJ_per_mol": 8.9}, "the_broken_bond_in_PBE0-D3(BJ)": {"ligand": "OtBu", "distances_Å": {"Mg–O": 1.766}, "bond_order": 0.33, "relaxed_force_constant_N_per_m": 338, "ligand's_intrinsic_charge_e": -0.86, "ligand's_Bader_charge_e": -0.89, "electronic_energy_to_part_the_unrelaxed_fragments_kJ_per_mol": 393, "their_relaxation_afterwards_kJ_per_mol": {"the rest": -2, "the ligand": -6}}, "ceilings_on_the_rate": {"method": "A rough ceiling, as no path was searched: the equilibrium constant, times the rate at which the two products would rejoin if every collision of hard spheres 5 Å across did so, and at most kT/h. A barrier to rejoining, a change of spin or the need to line up makes the real rate lower, perhaps by powers of ten. It's the forward rate alone, in the high-pressure limit, so a small molecule at a reactor's pressure can be far slower, and a surface far faster. The rates aren't checked against measurements, and an error of 10 kJ/mol changes one 8-fold at 300 °C. The methods share their entropies, whose error can be tenfold too, and isn't in the spread.", "200 °C": {"log10_of_the_rate_per_s": {"ωB97M-V": -27.1, "PBE0-D3(BJ)": -23.7, "r²SCAN-D4": -23.8, "ωB97M(2)": -25.6, "CCSD(T)": -27.7}, "spread_across_methods_in_powers_of_ten": 4.0, "in_ωB97M-V": {"set_by": "the products' parting", "ΔH_kJ_per_mol": 406, "log10_of_the_prefactor_of_exp(−ΔH/RT)_per_s": 17.7}}, "300 °C": {"log10_of_the_rate_per_s": {"ωB97M-V": -19.2, "PBE0-D3(BJ)": -16.4, "r²SCAN-D4": -16.5, "ωB97M(2)": -17.9, "CCSD(T)": -19.7}, "spread_across_methods_in_powers_of_ten": 3.3, "in_ωB97M-V": {"set_by": "the products' parting", "ΔH_kJ_per_mol": 405, "log10_of_the_prefactor_of_exp(−ΔH/RT)_per_s": 17.7}}, "400 °C": {"log10_of_the_rate_per_s": {"ωB97M-V": -13.6, "PBE0-D3(BJ)": -11.2, "r²SCAN-D4": -11.3, "ωB97M(2)": -12.5, "CCSD(T)": -14.0}, "spread_across_methods_in_powers_of_ten": 2.8, "in_ωB97M-V": {"set_by": "the products' parting", "ΔH_kJ_per_mol": 403, "log10_of_the_prefactor_of_exp(−ΔH/RT)_per_s": 17.7}}}, "species": [{"species": "MgCp(OtBu)", "name": "(tert-butoxo)(cyclopentadienyl)magnesium", "formula": "C9H14MgO", "spin": "singlet", "starts_relaxed": {"by the learned potential": 32, "by DFT, until clearly higher": 1}, "in_PBE0-D3(BJ)": {"bonds_to_the_centre": [{"ligand": "Cp", "count": 1, "binds": "by 5 of its 5 possible donor atoms", "distances_Å": {"Mg–C": [2.3, 2.301, 2.302, 2.303, 2.304]}, "sum_of_those_bonds'_orders": 0.3, "ligand's_intrinsic_charge_e": -0.9}, {"ligand": "OtBu", "count": 1, "distances_Å": {"Mg–O": 1.766}, "bond_order": 0.33, "relaxed_force_constant_N_per_m": 338, "ligand's_intrinsic_charge_e": -0.86}], "angles_degrees": {"Cp–Mg–O": [180]}, "centre's_charge_e": {"intrinsic": 1.76, "Bader": 1.73}, "dipole_moment_D": 1.3, "highest_filled_level_eV": -6.74, "orbital_gap_eV": 6.17, "zero_point_energy_kJ_per_mol": 548.4, "entropy_at_298_K_J_per_mol_K": 469, "strongest_harmonic_infrared_bands_[cm⁻¹,km/mol]": [[798, 110], [813, 169], [1109, 133], [1282, 367], [3121, 106]], "atoms_Å": "Mg 0.000 0.000 0.000; C -1.926 0.461 1.175; C -0.945 1.407 1.557; C -0.614 2.177 0.416; C -1.391 1.708 -0.670; C -2.202 0.647 -0.200; H -2.396 -0.263 1.824; H -0.538 1.534 2.549; H 0.093 2.994 0.385; H -1.382 2.103 -1.674; H -2.921 0.092 -0.784; C 3.500 -1.882 -0.004; C 2.186 -2.140 -0.738; C 1.625 -3.498 -0.323; C 2.428 -2.123 -2.246; O 1.279 -1.148 -0.409; H 3.330 -1.882 1.075; H 4.250 -2.642 -0.236; H 3.899 -0.906 -0.288; H 1.439 -3.511 0.753; H 2.312 -4.313 -0.564; H 0.679 -3.683 -0.837; H 3.143 -2.891 -2.550; H 1.489 -2.297 -2.775; H 2.817 -1.149 -2.548"}}, {"species": "MgCp", "name": "(cyclopentadienyl)magnesium", "formula": "C5H5Mg", "spin": "doublet", "⟨S²⟩_in_ωB97M-V": 0.75, "starts_relaxed": {"by the learned potential": 24, "by DFT, until clearly higher": 1}, "in_PBE0-D3(BJ)": {"bonds_to_the_centre": [{"ligand": "Cp", "count": 1, "binds": "by 5 of its 5 possible donor atoms", "distances_Å": {"Mg–C": [2.349, 2.349, 2.351, 2.352, 2.353]}, "sum_of_those_bonds'_orders": 0.27, "ligand's_intrinsic_charge_e": -0.94}], "centre's_charge_e": {"intrinsic": 0.94, "Bader": 0.89}, "centre's_intrinsic_spin_population": 0.94, "dipole_moment_D": 0.46, "highest_filled_level_eV": -4.89, "orbital_gap_eV": 2.96, "zero_point_energy_kJ_per_mol": 219.4, "entropy_at_298_K_J_per_mol_K": 295, "strongest_harmonic_infrared_bands_[cm⁻¹,km/mol]": [[383, 48], [802, 247], [1033, 30], [1156, 8], [1470, 5]], "atoms_Å": "Mg 0.000 0.000 0.000; C -0.815 2.184 -0.316; C 0.221 2.251 0.643; C 1.426 1.867 0.013; C 1.135 1.562 -1.337; C -0.250 1.758 -1.540; H -1.852 2.436 -0.150; H 0.114 2.563 1.672; H 2.402 1.834 0.474; H 1.850 1.255 -2.087; H -0.779 1.628 -2.472"}}, {"species": "OtBu", "name": "tert-butoxyl radical", "formula": "C4H9O", "smiles": "CC(C)(C)[O]", "spin": "doublet", "⟨S²⟩_in_ωB97M-V": 0.754}], "run_times": ["search over shapes, conformers and spins, with the learned potential OrbMol-v2, 3 runs (11 to 25 atoms): 17 to 126 s each on 4 vCPUs (AMD EPYC, Intel Xeon).", "PBE0-D3(BJ) relaxations and vibrations, in the DFT code (25 atoms): 201 s on 8 vCPUs (AMD EPYC).", "single points in four functionals, with PBE0's charges and bond orders, in the DFT code (25 atoms): 187 s on 8 vCPUs (AMD EPYC).", "PBE0-D3(BJ) relaxations and vibrations, in the DFT code, 2 runs (11 to 14 atoms): 46 to 50 s each on 4 vCPUs (AMD EPYC).", "single points in four functionals, with PBE0's charges and bond orders, in the DFT code, 2 runs (11 to 14 atoms): 67 to 85 s each on 4 vCPUs (AMD EPYC).", "CCSD(T) in a triple-zeta basis, and MP2 in a quadruple-zeta one, in the DFT code (25 atoms): 26 s on one H200.", "CCSD(T) in a triple-zeta basis, and MP2 in a quadruple-zeta one, in the DFT code, 2 runs (11 to 14 atoms): 84 to 158 s each on 16 vCPUs (AMD EPYC).", "PBE0-D3(BJ) single points of the two unrelaxed fragments, in the DFT code (14 atoms): 13 s on 8 vCPUs (AMD EPYC)."]}